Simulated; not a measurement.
{"formula": "Ta5Ni4P4", "space_group": "I4/m", "property": "surface energy and work function", "of": {"face": "(1 1 0)", "termination": "Ni, with Ta at 1.05 Å beneath it as cut"}, "method": {"name": "r²SCAN on a slab", "program": "dft", "known_error": "In our r²SCAN tests, work functions were 0.2 eV too low on average and up to 0.7 (37 faces of 16 crystals), and five elements' mean surface energies within 21% of measurement; compounds' are untested."}, "notes": ["The slab has no spin, so any moment that Ni would take up at the face is left out.", "The surface stress is rough: in our test on one face of a metal, it went from 0.8 to 1.9 N/m with the mesh and the thickness.", "The slab is bare and stoichiometric. A learned potential (PET-OMat) chose its cut and starting positions, from which r²SCAN relaxed it. A reconstruction may have been missed, and no other thickness was tried.", "The values leave out spin–orbit coupling."], "values": {"surface_energy_J_per_m2": 2.16, "work_function_eV": 4.1, "tensile_surface_stress_averaged_over_directions_N_per_m": -0.1, "outer_atoms_move_out_from_slab_middle_A": {"Ni": -0.29}}, "structure": {"cell": {"a": 9.891, "c": 3.502}, "sites": [["Ta", "2a", 0, 0, 0], ["Ta", "8h", 0.3052, 0.3685, 0], ["Ni", "8h", 0.1107, 0.5866, 0], ["P", "8h", 0.0549, 0.2596, 0]], "relaxed_in": "r²SCAN", "starting_structure": "a calculated one from the Materials Project", "slab": {"atoms": 26, "thickness_A": 14.0, "surface_cell": {"a": 3.5, "b": 7.21, "gamma": 75.9}}}, "ground_state": {"method": "r²SCAN", "program": "dft", "energy_above_hull_meV_per_atom": 0, "magnetic_order": "none"}, "notes_on_the_results": {"notes": ["The cut breaks 24.5 Ni–Ni (2.63 to 2.78 Å), 16.3 Ta–Ni (2.79 Å), 8.2 Ni–P (2.23 Å), 8.2 Ta–P (2.70 Å) and 8.2 Ta–Ta (3.12 Å) bonds per nm², for the two new faces together."]}, "run_times": {"this_property": ["The learned potential PET-OMat, first guess at the structure, which DFT may not use (13 atoms): 11 s on 4 vCPUs (Intel Xeon).", "The learned potential PET-OMat, screening and relaxations of candidate slabs, 4 runs (at most 112 atoms): from 28 s (1 face) to 5.4 min (15 faces) on 16 vCPUs, summing to 7.4 min.", "r²SCAN relaxation in a fixed cell (26 atoms, 55 k-points, cell with vacuum, 5 steps): 2.9 min on 4 vCPUs (Intel Xeon Platinum 8488C).", "r²SCAN relaxation in a fixed cell (78 atoms, 16 k-points, cell with vacuum, 6 steps): 72 s on 16 vCPUs (AMD EPYC).", "r²SCAN relaxation in a fixed cell (39 atoms, 44 k-points, cell with vacuum, 6 steps): 4 s on one H100 GPU.", "r²SCAN single point, 5 runs: from 92 s (13 atoms, 1,280 k-points) to 11 min (78 atoms, 36 k-points, cell with vacuum) on 4 vCPUs, summing to 19 min.", "r²SCAN single point (13 atoms, 1,368 k-points): 60 s on 16 vCPUs (AMD EPYC).", "r²SCAN relaxation in a fixed cell (78 atoms, 22 k-points, cell with vacuum, 5 steps): 1.9 min on 16 vCPUs (AMD EPYC).", "r²SCAN single point, 2 runs: 90 s (78 atoms, 48 k-points, cell with vacuum) and 91 s (26 atoms, 672 k-points) on 16 vCPUs (AMD EPYC).", "Together these used 5.4 vCPU-hours and 4 s of an H100.", "These runs were for 4 cuts of its faces together."]}}